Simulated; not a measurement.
{"formula": "SnSbO4", "space_group": "Cmmm", "property": "Mössbauer parameters", "of": {"nucleus": "121Sb"}, "method": {"name": "r²SCAN", "program": "dft", "known_error": "In our tests its isomer shifts missed 16 measured ones by 0.5 mm/s on average, and its quadrupole couplings missed 83 measured ones of various elements, three of them Sb's, by 10% in the median."}, "notes": ["The parameters are for atoms at rest. Velocities are for the γ ray of 37.13 keV. The coupling is eQVzz, for the ground level's tabulated quadrupole moment Q of −543 mb (Stone, IAEA, INDC(NDS)-0833, 2021). A site's number counts its element's sites in the structure's order.", "The isomer shift is against InSb, from the density at the nucleus by a straight line that is fitted to the measured shifts of 16 sites. In our tests that line put InSb itself at +0.47 mm/s, and not at zero. How well it ranks similar crystals hasn't been tested.", "Spin–orbit coupling is left out, which can move the gradients at and beside Sn and Sb. In our tests it moved some heavy elements' by next to nothing, and Bi's in Bi₂Se₃ by over half.", "Where the asymmetry is near 1, the signs and Vzz's axis say little."], "values": {"sites": {"Sb1": {"isomer_shift_mm_per_s": 7.27, "quadrupole_coupling_mm_per_s": -3.15, "Vzz_1e21_V_per_m2": 7.18, "asymmetry": 0.56, "Vzz_axis": "along b (towards a neighbouring O)"}, "Sb2": {"isomer_shift_mm_per_s": -10.74, "quadrupole_coupling_mm_per_s": -4.14, "Vzz_1e21_V_per_m2": 9.44, "asymmetry": 0.85, "Vzz_axis": "along a"}}, "mean_isomer_shift_mm_per_s": -1.73}, "structure": {"cell": {"a": 6.772, "b": 6.862, "c": 6.591}, "sites": [["Sn", "4k", 0, 0, 0.2468], ["Sb", "2b", 0.5, 0, 0], ["Sb", "2c", 0.5, 0, 0.5], ["O", "4i", 0, 0.2002, 0], ["O", "4j", 0, 0.1817, 0.5], ["O", "8o", 0.3045, 0, 0.2235]], "relaxed_in": "r²SCAN", "starting_structure": "a calculated one from the Alexandria database"}, "ground_state": {"method": "r²SCAN", "program": "dft", "energy_above_hull_meV_per_atom": 118, "magnetic_order": "none"}, "notes_on_the_results": {"notes": ["By Löwdin's projections, Sb1's valence shell holds 1.03 s and 1.73 p electrons, of which the p orbital along the axis of Vzz holds 0.59 electrons, and the two across it 0.57 each on average; Sb2's valence shell holds 1.83 s and 1.59 p electrons, of which the p orbital along the axis of Vzz holds 0.50 electrons, and the two across it 0.55 each on average. These counts move charge from anions to cations, so they compare only between sites with like neighbours, and to about 0.03 electron. In our tests an imbalance of under 0.2 electron followed the gradient poorly. In a few test crystals an s electron was worth about −19 mm/s of shift, and a p electron +1.", "The remaining notes are on the crystal's structure and ground state.", "At its size, the gap in r²SCAN is typically 20 to 40% too narrow, by our tests, and can be under half the real one."]}, "run_times": {"this_property": ["r²SCAN single point with electric field gradients (12 atoms, 256 k-points): 16 s on 4 vCPUs (AMD EPYC).", "r²SCAN single point (12 atoms, 256 k-points): 21 s on 4 vCPUs (AMD EPYC).", "Together these used 2.5 vCPU-minutes."]}}